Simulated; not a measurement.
{"formula": "RbV2Br6", "space_group": "C2/m", "property": "relaxed structure and formation energy", "method": {"name": "r²SCAN+U+rVV10 (U = 1 eV on V)", "program": "dft", "known_error": "On oxides and halides with a U in our tests, it missed measured formation enthalpies by 0.03 eV per atom and volumes by 2% on average. Its competing phases and elements may have used any of our builds. Put on one zero, their energies agreed within 0.13 meV per atom in nine of ten, but about one magnetic run in fifty ended in another state."}, "notes": ["A learned potential took the relaxation's first steps, and DFT finished it. No distortion of lower symmetry was looked for, except any that an order of spins or orbitals brings, so the crystal may be unstable against one.", "The hull is built from a list of measured and predicted phases of these elements, in the same method. Most of those were relaxed by a learned potential and then loosely by DFT, which in a few left the potential's cell as it was.", "The energies of the metals with a U, and of O₂, F₂ and Cl₂, each have a shift that is fitted to measured formation enthalpies.", "A label such as Br1 counts that element's sites, in the structure's order.", "The formation energy is relative to bcc Rb, V's fitted energy and solid Br₂.", "Our list of phases has no other structure of this formula, so none was compared.", "r²SCAN+U+rVV10 can choose the wrong magnetic order, or give one to a crystal that really has none.", "With a U, an order of the d orbitals can distort a crystal far more than it really does."], "caution": "Some of these results are doubtful; see the notes after them.", "values": {"formation_energy_eV_per_atom": -1.293, "energy_above_hull_meV_per_atom": 43, "band_gap_eV": 0.0, "states_at_fermi_level_per_eV_per_atom": 0.41, "unenhanced_sommerfeld_coefficient_mJ_per_K2_per_mol_of_atoms": 0.97, "density_g_per_cm3": 3.78, "volume_Å3_per_atom": 32.54, "magnetic_order": "ferromagnetic", "kind_of_order_is_decided_in_this_method": false, "net_moment_μB_per_formula_unit": 5.0, "dimensions_of_bonding": 3, "is_polar": false, "nearest_neighbours_Å": {"V–Br": 2.58, "Rb–Br": 3.37}, "neighbours": {"Rb": "6 Br at 3.37 Å [RbBr₆ octahedron, angles 78 to 102°]", "V": "6 Br (2 at 2.58 and 4 at 2.59 Å) [VBr₆ octahedron, angles 83 to 97°]", "Br1": "2 V at 2.59 Å (97° apart) and 1 Rb at 3.37 Å", "Br2": "2 V at 2.58 and 2.59 Å (96° apart) and 1 Rb at 3.37 Å"}, "shortest_distances_of_other_pairs_Å": {"V–V": 3.85}, "lowest_mixture_of_other_formulas": [{"formula": "Rb3V2Br9", "space_group": "P6_3/mmc", "share_of_atoms": 0.518, "formation_energy_eV_per_atom": -1.499, "structure_is_from": "the Materials Project"}, {"formula": "VBr2", "space_group": "P-3m1", "share_of_atoms": 0.333, "formation_energy_eV_per_atom": -1.209, "structure_is_from": "the Materials Project"}, {"formula": "VBr3", "space_group": "P-1", "share_of_atoms": 0.148, "formation_energy_eV_per_atom": -1.048, "structure_is_by_analogy": true}], "energy_above_that_mixture_meV_per_atom": 43}, "structure": {"cell": {"a": 6.68, "b": 11.587, "c": 7.568, "beta": 90.44}, "sites": [["Rb", "2a", 0, 0, 0], ["V", "4h", 0, 0.3329, 0.5], ["Br", "4i", 0.373, 0, 0.3018], ["Br", "8j", 0.183, 0.1827, 0.6947]], "relaxed_in": "r²SCAN+U+rVV10 (U = 1 eV on V)", "before_relaxation": {"source": "a calculated one from the Alexandria database", "space_group": "P-31m", "cell": {"a": 6.774, "c": 7.756}, "sites": [["Rb", "1a", 0, 0, 0], ["V", "2d", "1/3", "2/3", 0.5], ["Br", "6k", 0.3729, 0, 0.3101]]}}, "notes_on_the_results": {"notes": ["The states at the Fermi level are averaged over about 0.1 eV. Its bands overlap so little that this average may be what gives it most of them, so they and the Sommerfeld coefficient are only rough.", "The crystal's structure is within 0.1 Å of space group P-31m.", "The crystal's relaxation began in space group P-31m with 9 atoms in the primitive cell, and didn't keep that symmetry.", "Through its 6 Br, V shares edges with 3 V. That count leaves out Rb.", "The magnetic order is undecided, since the lowest states are too close to rank with confidence.", "Occupations of the d shells' natural orbitals, out of 1 for each spin, with U = 1 eV on V: V, majority 0.99 × 2, 0.60, 0.24, 0.23 and minority 0.18, 0.17, 0.05, 0.04 × 2.", "The electrons with a U may settle in several states, and this is the lowest that a search found in this cell. The orbitals with a U have less symmetry than the starting structure, and the atoms were free to follow.", "Any gap is under 0.05 eV, as the valence and conduction bands touch or nearly do.", "The crystal comes out as a metal with its U, which suits insulators: a U favours moments, and an order of charges or orbitals that would open a gap can be missed."]}, "run_times": {"relaxation_and_ground_state": ["The learned potential PET-OMat, first guess at the structure, which DFT may not use (9 atoms): 9 s on 4 vCPUs (AMD EPYC).", "r²SCAN+U+rVV10 single point, 3 runs (9 atoms, spin-polarised): from 68 s to 83 s (both of those: 48 k-points) on 4 vCPUs (Intel Xeon), summing to 3.7 min.", "r²SCAN+U+rVV10 search for the lowest filling of the orbitals, 3 runs (9 atoms, 12 k-points, spin-polarised, light settings): 21 s to 4.1 min each on 4 vCPUs (Intel Xeon), summing to 8.3 min.", "r²SCAN+U+rVV10 single point, 8 runs (9 atoms): from 14 s (3×3×3 k-mesh, spin-polarised, light settings) to 2.0 min (48 k-points, spin-polarised) on 4 vCPUs (Intel Xeon), summing to 5.0 min.", "r²SCAN+U+rVV10 single point, 17 runs (spin-polarised, light settings): from 7 s (9 atoms, 108 k-points) to 80 s (36 atoms, 36 k-points) on 16 vCPUs, summing to 6.2 min.", "r²SCAN+U+rVV10 relaxation, 6 runs (spin-polarised): from 33 s (9 atoms, 144 k-points, 5 steps) to 64 s (18 atoms, 180 k-points, 2 steps) on 16 vCPUs (Intel Xeon), summing to 4.2 min.", "r²SCAN+U+rVV10 single point with band energies, 2 runs (9 atoms, 360 k-points, spin-polarised): 42 s (bands at 215 k-points) and 44 s (bands at 23 k-points) on 16 vCPUs (Intel Xeon).", "Together these used 4.3 vCPU-hours."]}}